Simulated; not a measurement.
{"formula": "SrMo2O4(AsO4)2", "space_group": "P2_1/c", "property": "Seebeck coefficient against doping and temperature", "of": {"carriers": "holes"}, "method": {"name": "Boltzmann equation at a constant relaxation time, on r²SCAN's bands with spin–orbit coupling", "program": "The DFT code and BoltzTraP2 26.3.1", "known_error": "In our only tests with gaps over 1 eV in r²SCAN, on three oxides and TiCoSb, whose gaps reach 2.2 eV, it fell short of all 14 measured coefficients, typically by a third. Our checks add no k-points between the lines that a note describes, so a value can occasionally be off by several times what they show, above all where many bands cross near an edge, as in a supercell."}, "notes": ["Each mass is that of one parabolic band with as many holes and the same conductivity or Seebeck coefficient.", "The values without an axis are for grains of all orientations side by side. In so low a symmetry the axes are the conductivity's principal ones, which are found anew at each doping and temperature.", "While one sign of carrier conducts, the coefficient depends on how the relaxation time changes with energy, and not on its length. The second set of values has scattering in proportion to the density of states, which in doped crystals missed measurements by more, nearly always falling short, and sometimes had the wrong sign.", "Doping only moves the Fermi level in the static crystal's bands, which is crude at 10²¹ per cm³. Phonon drag and polarons are left out, and whether the crystal can be so doped or so heated isn't calculated.", "The remaining notes are on the crystal's structure and ground state.", "In a wide-gap oxide of Ti, V, Nb, Ta, Mo or W, the gap in r²SCAN is typically 0 to 15% below the measured edge of absorption, by our tests."], "caution": "Some of these results are doubtful; see the notes after them.", "values": {"net_doping_per_cm3": [1e+18, 1e+19, 1e+20, 1e+21], "seebeck_coefficient_microvolt_per_K": {"300 K": [765, 566, 368, 165], "600 K": [804, 606, 407, 207], "900 K": [840, 642, 444, 246]}, "seebeck_coefficient_with_scattering_by_density_of_states_microvolt_per_K": {"300 K": [761, 563, 364, 163], "600 K": [807, 608, 410, 210], "900 K": [839, 641, 442, 244]}, "seebeck_coefficient_by_axis_microvolt_per_K": {"best conducting": {"300 K": [764, 565, 366, 162], "600 K": [787, 589, 390, 186], "900 K": [817, 618, 420, 222]}, "second": {"300 K": [758, 559, 361, 159], "600 K": [796, 598, 399, 198], "900 K": [null, null, null, null]}, "third": {"300 K": [null, null, null, null], "600 K": [null, null, null, null], "900 K": [827, 628, 430, 231]}}, "conductivity_over_relaxation_time_1e18_per_ohm_m_s": {"300 K": [0.0027, 0.027, 0.27, 2.5], "600 K": [0.0019, 0.019, 0.19, 1.8], "900 K": [0.0015, 0.015, 0.15, 1.4]}, "conductivity_over_relaxation_time_by_axis_1e18_per_ohm_m_s": {"best conducting": {"300 K": [0.0042, 0.042, 0.41, 3.9], "600 K": [0.0028, 0.028, 0.27, 2.5], "900 K": [0.002, 0.02, 0.2, 1.8]}, "second": {"300 K": [0.0025, 0.025, 0.25, 2.3], "600 K": [0.0017, 0.017, 0.17, 1.5], "900 K": [null, null, null, null]}, "third": {"300 K": [null, null, null, null], "600 K": [null, null, null, null], "900 K": [0.0013, 0.013, 0.13, 1.2]}}, "fermi_level_below_the_valence_band_top_eV": {"300 K": [-0.18, -0.13, -0.06, 0.0], "600 K": [-0.41, -0.29, -0.17, -0.04], "900 K": [-0.64, -0.46, -0.29, -0.1]}, "conductivity_mass_in_electron_masses": {"300 K": [10, 10, 10, 11], "600 K": [15, 15, 15, 16], "900 K": [19, 19, 19, 20]}, "seebeck_mass_in_electron_masses": {"300 K": [8.2, 8.2, 8.1, 7.0], "600 K": [5.6, 5.5, 5.5, 5.1], "900 K": [4.9, 4.9, 4.9, 4.7]}, "highest_power_factor_over_relaxation_time_1e10_W_per_m_K2_s": {"300 K": 7.0, "600 K": 7.6, "900 K": 8.6}, "doping_at_that_power_factor_per_cm3": {"300 K": 7e+20, "600 K": 1e+21, "900 K": 1e+21}, "seebeck_coefficient_at_that_power_factor_microvolt_per_K": {"300 K": 193, "600 K": 207, "900 K": 246}, "gap_of_these_bands_eV": 3.13}, "structure": {"cell": {"a": 6.581, "b": 6.876, "c": 10.543, "beta": 91.63}, "sites": [["Sr", "2a", 0, 0, 0], ["Mo", "4e", 0.2517, 0.0454, 0.6647], ["As", "4e", 0.2428, 0.041, 0.3454], ["O", "4e", 0.0477, 0.6198, 0.8405], ["O", "4e", 0.2125, 0.6787, 0.0963], ["O", "4e", 0.2243, 0.185, 0.4728], ["O", "4e", 0.2432, 0.1474, 0.2016], ["O", "4e", 0.2575, 0.5102, 0.3222], ["O", "4e", 0.4615, 0.5899, 0.8603]], "relaxed_in": "r²SCAN", "starting_structure": "a calculated one from the Materials Project"}, "ground_state": {"method": "r²SCAN", "program": "dft", "energy_above_hull_meV_per_atom": 23, "magnetic_order": "none"}, "notes_on_the_results": {"notes": ["The holes are so heavy that they may hop rather than move in bands, which the calculation assumes.", "The bands have a gap of 3.13 eV, against a gap of 3.13 eV without spin–orbit coupling.", "Within 0.3 eV of their top, the valence bands have maxima at the zone-boundary point k = (0, 0.5, 0.5) (one valley, shared by 2 bands), at the zone-boundary point k = (0, 0, 0.5) (one valley, 0.14 eV lower), at a point near k = (0.5, 0.2, 0) (one valley, 0.22 eV lower) and at the zone-boundary point k = (0.5, 0, 0) (one valley, 0.29 eV lower). Here k is in the reciprocal axes of the conventional cell. Valleys with a barrier of under 15 meV between them count as one. Where two bands cross, the interpolation can make the crossing look like a valley.", "The sums count the calculated bands' states within 1.2 eV of the band edges, with BoltzTraP2's limit on the Fermi function's argument (fd._FD_XMAX) set to 60. For the second set, our script finds the mean squared velocity at each energy in bins of 0.005 meV, on up to eight randomly shifted k-meshes.", "BoltzTraP2 interpolated the bands from 315 k-points that symmetry leaves distinct, and misses further points near the edges by about 1 meV. The crystal's lattice planes lie up to 10.5 Å apart, so each k-point near a band edge was put on a line of 12 across the zone, at right angles to those planes. As a check, the sums were repeated with lines of half as many, and with a Fourier series that is smoother from one line to the next, each time with other random shifts. That changes the given tables of Seebeck coefficients and conductivities by 3% or less, with a coefficient's size taken as at least 86 μV/K and at most 500. Any that it changes by over 5%, or doesn't give, is null, as is an axis's coefficient wherever its conductivity is. So is any mass or power factor that rests on one, or itself changes by over 10%, or whose best doping isn't settled.", "The highest power factor is sought among the dopings of 10¹⁷ to 10²¹ per cm³ that give the coefficient the carriers' own sign, and leave the Fermi level within 0.5 eV of the gap. At 600 and 900 K it is still rising at one of those limits."]}, "run_times": {"this_property": ["r²SCAN+SOC single point with band energies, 3 runs (34 atoms, 24 k-points): from 46 s (bands at 30 k-points) to 90 s (bands at 72 k-points) on 16 vCPUs (AMD EPYC), summing to 3.2 min.", "r²SCAN+SOC single point with band energies, 2 runs (34 atoms, 24 k-points, bands at 93 k-points): 4.8 to 7.8 min each on 16 vCPUs (Intel Xeon).", "BoltzTraP2, band interpolation and Boltzmann transport, 3 runs (34 atoms, 31 bands): from 17 s to 30 s (both of those: 315 irreducible k-points) on 4 vCPUs (AMD EPYC), summing to 69 s.", "BoltzTraP2, band interpolation and search for valleys (34 atoms, 31 bands, 135 irreducible k-points): 2 s on 4 vCPUs (AMD EPYC).", "Together these used 4.3 vCPU-hours."]}}